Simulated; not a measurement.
{"formula": "Ir2S3", "space_group": "Pbcn", "property": "relaxed structure and ground state", "method": {"name": "r²SCAN+rVV10", "program": "dft", "spin_orbit_shift_from": {"band gap": "r²SCAN+rVV10+SOC", "formation energy": "r²SCAN+rVV10+SOC"}, "in_general": "The crystal is relaxed with density functional theory in a plane-wave PAW code, using r²SCAN+rVV10, with spin. That is r²SCAN, a meta-GGA functional, with the nonlocal rVV10 term for dispersion forces. DFT starts from a learned potential's guess (PET-MAD or PET-OMat) where that lies near the starting structure, and from the starting structure too where the guess goes far. A few collinear magnetic orders are tried wherever a moment survives, and the relaxation keeps the starting symmetry unless such an order lowers it. All this is at 0 K, for perfectly ordered crystals, without zero-point energy, spin–orbit coupling or a Hubbard U."}, "structure": {"cell": {"a": 8.476, "b": 6.011, "c": 6.149}, "sites": [["Ir", "8d", 0.1081, 0.2493, 0.0298], ["S", "4c", 0, 0.5452, 0.25], ["S", "8d", 0.1504, 0.1092, 0.3909]], "relaxed_in": "r²SCAN+rVV10", "starting_structure": "a calculated one from the Materials Project", "before_relaxation": {"space_group": "Pbcn", "cell": {"a": 8.514, "b": 6.04, "c": 6.175}, "sites": [["Ir", "8d", 0.108, 0.2492, 0.0296], ["S", "4c", 0, 0.5447, 0.25], ["S", "8d", 0.1501, 0.1094, 0.3911]]}}, "values": {"volume_Å3_per_atom": 15.67, "density_g_per_cm3": 10.19, "formation_energy_eV_per_atom": -0.517, "cohesive_energy_eV_per_atom": 5.4, "band_gap_eV": 1.09, "least_direct_gap_eV": 1.15, "formation_energy_with_spin_orbit_eV_per_atom": -0.512, "band_gap_with_spin_orbit_eV": 1.05, "magnetic_order": "none"}, "notes_on_the_results": {"notes": ["Relaxed Ir₂S₃: space group Pbcn, 20 atoms in the primitive cell, 15.67 Å³ per atom, 10.19 g/cm³", "Neighbours: Ir has 6 S at 2.31 to 2.42 Å [IrS₆ octahedron, angles 78 to 109°]. S1 has 4 Ir (2 at 2.31 and 2 at 2.42 Å). S2 has 4 Ir (1 at 2.35, 1 at 2.38 and 2 at 2.40 Å). The shortest Ir–Ir distance is 3.27 Å.", "Formation energy: −0.517 eV per atom, from fcc Ir (space group Fm-3m) and orthorhombic S₈ (space group Fddd).", "Cohesive energy: 5.40 eV per atom, from free atoms. The elements' own are Ir 7.60, S 3.08. The calculated values leave out spin–orbit coupling, which lowers the cohesive energy of this crystal by 0.31 eV per atom, to 5.09. That estimate combines the change in its formation energy with those in the elements' own cohesive energies.", "Magnetism: no moments survive from a start with parallel spins.", "Band gap (r²SCAN+rVV10): 1.09 eV, indirect, from Γ to a point near k = (0, 0.27, 0). At their nearest, the two edges' k-points lie 0.28 Å⁻¹ apart. The least direct gap is 1.15 eV, at Γ. Here k is in the reciprocal axes of the conventional cell.", "Band gap in r²SCAN+rVV10, with spin–orbit coupling: 1.05 eV, against 1.09 eV without it. With it the least direct gap is 1.09 eV.", "In r²SCAN+rVV10 the coupling raises the formation energy by 0.005 eV per atom, to −0.512."]}, "run_times": {"this_calculation": ["r²SCAN+rVV10 single point, 2 runs (20 atoms): 10 s (24 k-points) and 25 s (36 k-points, spin-polarised) on 4 vCPUs (AMD EPYC).", "r²SCAN+rVV10 single point (20 atoms, 108 k-points): 7 s on 16 vCPUs (AMD EPYC).", "r²SCAN+rVV10 relaxation (20 atoms, 36 k-points, 6 steps): 6 s on 16 vCPUs (AMD EPYC).", "r²SCAN+rVV10 single point with band energies, 2 runs (20 atoms, 36 k-points): 9 s (bands at 73 k-points) and 13 s (bands at 27 k-points) on 16 vCPUs.", "r²SCAN+rVV10 single point with band energies (20 atoms, 36 k-points, bands at 7 k-points): 11 s on 4 vCPUs (AMD EPYC).", "r²SCAN+rVV10+SOC single point with band energies (20 atoms, 24 k-points, bands at 15 k-points): 15 s on 16 vCPUs (AMD EPYC).", "Together these used 16 vCPU-minutes."]}}